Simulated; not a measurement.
{"step": "CH3C(CH3)CH3* → CH3C(CH2)CH3* + H*", "face": "RuAl(110)", "about": "Part of a network of reactions for the thermal atomic layer deposition of RuAl on itself. The slab was cut from the crystal at rev-vdW-DF2's lattice (a = 2.993 Å), and is 6.3 Å thick, with its lowest 50% of atoms held and Al and Ru outermost. In rev-vdW-DF2 its surface energy is 42% above that of the lowest face that was tried, (100), at chemical potentials midway between those of the film's equilibria with its two neighbouring solids. In rev-vdW-DF2's tests of this slab with Cl, CO and an adatom, a finer k-mesh than the energies' moved an energy of adsorption by up to 0.007 eV (0.4%), a wider cell (where the site was the same) by 0.01 eV (0.6%), and more held layers by 0.05 eV (2.7%), where the percentages are of those energies' mean size. The clean slab has no moment in rev-vdW-DF2, but r²SCAN+rVV10 has a magnetic state that is 1 meV an atom lower, which isn't used.", "method": "Plane-wave PAW DFT in our DFT code. rev-vdW-DF2 made the structures and vibrations, from starts that learned potentials proposed, and r²SCAN+rVV10, optB88-vdW and RPBE are single points on those structures. optB88-vdW is close kin to rev-vdW-DF2, so their agreement shows little, and RPBE has no dispersion, so it binds large fragments too weakly. A star marks what is adsorbed. Each fragment is alone in its cell on a clean face, where a film that grows is crowded and rough. Energies are electronic, with no zero-point energy unless they say so. The slab is Al32Ru32, with its lowest 32 atoms held, in a cell of 1.01 nm² by 25 Å, with a dipole correction. Its k-mesh is 2×2 shifted for structures and 3×3 for energies, which are extrapolated from a Gaussian smearing of 0.2 eV. Each energy had a search for lower electronic states. rev-vdW-DF2's also tested for a magnet, and the other methods have spin only where it found one. Wavenumbers are with the slab held still, so by the reduced mass the stretch of a bond to one of its atoms is too low, by up to about half where that atom is much the lighter. Reactants and products are each at their lowest found, and apart, from runs that aren't among those timed here. Atoms count as bonded within 1.22 times the sum of their covalent radii plus 0.1 Å, and hollows of different stacking aren't told apart.", "search": "The learned potential PET-MAD began 18 scans and 40 guesses with the bonds half made, and refined the lowest, which it also tried at 24 other places. Another learned potential climbed from 32 copies of the lowest tops. DFT tried 2 of the lowest paths, and a lower one may exist. Moves between sites and conformers are taken to be faster than the step. One calculator jumped between all these structures, which is the likely cause of any warning on its trajectory's energy.", "known_errors": ["Against 15 barriers of small molecules on Ru, Rh, Ir and NiAl, derived from measurements (three are those of functionals that match molecular beams, one of them RPBE), the mean absolute error was 0.41 eV (46% of the mean size) in rev-vdW-DF2, 0.50 (55%) in r²SCAN+rVV10, 0.35 (39%) in optB88-vdW and 0.16 (18%) in RPBE. On average rev-vdW-DF2 put the 7 from the gas 0.56 eV (77%) too low, the 5 splittings on the surface 0.29 eV (31%) too low and the 3 recombinations 0.28 eV (22%) too high. In rev-vdW-DF2, 29 differences between them of over 0.2 eV (0.87 on average) were 58% off, and 86% had the right sign. So rev-vdW-DF2 missed our pass mark (0.2 eV and 25%, with differences under 50% off and 85% right in sign). RPBE met it. Trends between faces are barely tested. No measured case had a halogen, a precursor or a large ligand, or was on Mo or a silicide.", "A random 162 steps were searched again on PET-MAD alone, about three times as hard and from another seed. In rev-vdW-DF2 its top was over 0.1 eV lower (about 14% of a typical barrier) in 24, and that much higher in 11. Only 10 of the lower ones were converged saddles that lead to the products, and those were at most 0.5 eV lower.", "As a test of the program alone, VASP made r²SCAN+rVV10 single points on the same structures for 1099 steps of smaller fragments without spin. Its barriers differed from our DFT code's by a mean 0.004 eV (0.6% of their mean size), and by at most 0.03."], "outcome": "The top is a saddle that was converged on DFT's forces, with a negative curvature along its mode. DFT relaxations from its two sides gave the structures before and after it. Those could stop at 0.05 eV/Å, so either may be a shelf and no true minimum.", "top_above_the_reactants_eV": {"rev-vdW-DF2": 0.01, "r²SCAN+rVV10": 0.01, "optB88-vdW": 0.03, "RPBE": 0.02, "range": "0.02 eV, of values near zero (0.02 eV without RPBE)"}, "reaction_energy_eV": {"rev-vdW-DF2": -0.82, "r²SCAN+rVV10": -0.86, "optB88-vdW": -0.78, "RPBE": -0.79, "range": "0.08 eV, 10% of their mean size (0.08 eV without RPBE)", "signs": "agree"}, "rates": {"about": "By transition-state theory, at kT/h over the highest in free energy of the top and the two sides, with no tunnelling, diffusion or count of equivalent paths. Where two fragments meet, a constant is per site, and is to be multiplied by both coverages. The adsorbate's atoms vibrate harmonically on a rigid slab, with imaginary modes and those under 50 cm⁻¹ raised to that, which understates the entropy of what is loosely bound.", "°C": [200, 300, 400], "forward": "In every method its free energy only falls, so it's at the theory's ceiling of kT/h, about 1e13 per s.", "backward": {"rev-vdW-DF2_zero_point_change_to_the_top_eV": 0.01, "rev-vdW-DF2_prefactor_over_the_top_at_300_°C_per_s": "8.9e+12", "log10_rate_constant_per_s": {"rev-vdW-DF2": [3.5, 5.3, 6.5], "r²SCAN+rVV10": [3.1, 4.9, 6.2], "optB88-vdW": [4.0, 5.6, 6.8], "RPBE": [3.8, 5.5, 6.7], "range": [0.9, 0.7, 0.6], "range_without_RPBE": [0.9, 0.7, 0.6]}}}, "in_rev-vdW-DF2": {"apart": {"CH3C(CH3)CH3*": "C to 1 Ru (×2); H to 1 Ru", "CH3C(CH2)CH3*": "C to 1 Al and 2 Ru; C to 1 Ru", "H*": "H to 2 Ru"}, "along_the_path": {"before": {"eV_against_the_top_on_the_structures_mesh": -0.01, "parting_C1–H2_Å": 1.27, "bonded": "C to 1 Ru (×2); H to 1 Ru"}, "top": {"eV_against_the_top_on_the_structures_mesh": 0.0, "parting_C1–H2_Å": 1.39, "bonded": "C to 1 Ru (×2); H to 1 Ru"}, "after": {"eV_against_the_top_on_the_structures_mesh": -0.71, "parting_C1–H2_Å": 2.65, "bonded": "C to 1 Ru (×2); H to 1 Al and 2 Ru"}}, "at_the_top": {"bonds_to_the_slab_Å": {"C1–Ru(s)": [2.28], "H2–Ru(s)": [1.73], "C5–Ru(s)": [2.26]}, "own_bonds_Å": {"C1–H2": 1.39, "C1–C5": 1.46, "C5–C6": 1.52, "C5–C10": 1.52}, "bader_charge_e": -0.22, "bader_charges_e": {"C1": -0.11, "C5": -0.1, "C6": 0.01, "C10": -0.01}, "work_function_eV": {"clean": 4.91, "with_it": 4.09}, "d_band_centre_of_the_bonded_atoms_when_clean_eV": -0.83, "largest_move_of_a_slab_atom_Å": 0.34, "wavenumbers_cm-1": "556i 72 86 104 204 212 244 285 368 376 401 472 588 793 888 902 967 986 1032 1051 1121 1209 1281 1317 1357 1385 1417 1425 1433 1459 1686 2596 2882 2896 2932 2963 2996 3005 3048", "structure_Å": "C1 0.00 0.00 2.52; H2 -0.65 -0.62 1.46; H3 -0.27 -0.87 3.14; H4 -0.62 0.87 2.75; C5 1.43 0.21 2.35; C6 2.31 -0.87 2.97; H7 2.39 -0.69 4.06; H8 3.34 -0.86 2.56; H9 1.90 -1.88 2.81; C10 1.99 1.59 2.64; H11 1.56 2.42 2.00; H12 3.08 1.60 2.59; H13 1.72 1.92 3.67; Ru(s) 0.52 -0.10 0.30"}}, "run_times": ["a search for a fragment's poses with the learned potential PET-MAD (77 atoms): 415 s on 16 vCPUs (AMD EPYC).", "a search for a step's saddles with the learned potential PET-MAD (77 atoms): 962 s on 16 vCPUs (Intel Xeon).", "rev-vdW-DF2 search for a saddle and its ends in our DFT code, with the learned potential PET-MAD choosing the steps (77 atoms): 1,783 s on 16 vCPUs (Intel Xeon).", "rev-vdW-DF2 relaxation of a slab in our DFT code (64 atoms): 22 s on 16 vCPUs (AMD EPYC).", "rev-vdW-DF2 single point on a slab in our DFT code, with a search for lower electronic states, 3 runs (64 to 77 atoms): 15 to 615 s each on 16 vCPUs (AMD EPYC, Intel Xeon).", "r²SCAN+rVV10 single point on a slab in our DFT code, with a search for lower electronic states, 2 runs (64 to 77 atoms): 98 to 202 s each on 16 vCPUs (AMD EPYC, Intel Xeon).", "optB88-vdW single point on a slab in our DFT code, with a search for lower electronic states, 2 runs (64 to 77 atoms): 29 to 30 s each on 16 vCPUs (AMD EPYC).", "RPBE single point on a slab in our DFT code, with a search for lower electronic states, 2 runs (64 to 77 atoms): 24 to 39 s each on 16 vCPUs (AMD EPYC, Intel Xeon).", "searches for saddles and their ends with a learned potential, and not DFT (77 atoms): 21 s on one shared H100.", "rev-vdW-DF2 force constants of an adsorbate by finite differences in our DFT code, 3 runs (77 atoms): 264 to 714 s each on 16 vCPUs (AMD EPYC, Intel Xeon)."]}